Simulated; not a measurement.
{"formula": "La2Rh4ZnP3", "space_group": "P-4m2", "property": "electric field gradients and quadrupole couplings", "method": {"name": "r²SCAN", "program": "dft", "known_error": "In our tests on 74 crystals, 83 quadrupole couplings of various elements lay typically 10% from the measured ones, and within 25% four times in five, though small ones can be far off."}, "notes": ["The gradients are for atoms at rest. Vzz is the tensor's principal value of largest size. A coupling is the size of eQVzz/h, for the isotope's tabulated quadrupole moment Q (Stone, IAEA, INDC(NDS)-0833, 2021). A site's number counts its element's sites in the structure's order."], "structure": {"cell": {"a": 4.147, "c": 9.941}, "sites": [["La", "2g", 0, 0.5, 0.2536], ["Rh", "1a", 0, 0, 0], ["Rh", "1b", 0.5, 0.5, 0], ["Rh", "2g", 0, 0.5, 0.6306], ["Zn", "1c", 0.5, 0.5, 0.5], ["P", "1d", 0, 0, 0.5], ["P", "2g", 0, 0.5, 0.8669]], "relaxed_in": "r²SCAN", "starting_structure": "a calculated one from the Alexandria database"}, "values": {"sites": {"La": {"Vzz_1e21_V_per_m2": -1.97, "asymmetry": 0.78, "Vzz_axis": "at right angles to c", "isotope": "139La", "quadrupole_coupling_size_MHz": 9.81, "highest_NQR_line_MHz": 1.96}, "Rh1": {"Vzz_1e21_V_per_m2": -4.99, "asymmetry": 0.0}, "Rh2": {"Vzz_1e21_V_per_m2": -2.63, "asymmetry": 0.0}, "Rh3": {"Vzz_1e21_V_per_m2": 11.9, "asymmetry": 0.06}, "Zn": {"Vzz_1e21_V_per_m2": 1.35, "asymmetry": 0.0, "isotope": "67Zn", "quadrupole_coupling_size_MHz": 3.99, "highest_NQR_line_MHz": 1.2}, "P1": {"Vzz_1e21_V_per_m2": -1.41, "asymmetry": 0.0}, "P2": {"Vzz_1e21_V_per_m2": -1.75, "asymmetry": 0.46}}}, "ground_state": {"method": "r²SCAN", "program": "dft", "energy_above_hull_meV_per_atom": 47, "magnetic_order": "none"}, "notes_on_the_results": {"notes": ["At Rh1, Rh2, Rh3, Zn, P1 and P2, a coarser mesh of k-points may change the gradient by up to a quarter, or by 0.04 × 10²¹ V/m² where it is small."]}, "run_times": {"this_property": ["r²SCAN single point with electric field gradients, 2 runs (10 atoms): 18 s (1,152 k-points) and 28 s (2,352 k-points) on 16 vCPUs (AMD EPYC)."]}}